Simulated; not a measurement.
{"formula": "MnAgAuZn", "space_group": "F-43m", "property": "relaxed structure and formation energy", "method": {"name": "r²SCAN", "program": "our DFT code", "known_error": "On magnetic metals in our tests, it missed measured formation enthalpies by 0.08 eV per atom and volumes by 2% on average. Its competing phases and elements may have used any of our builds. Put on one zero, their energies agreed within 0.13 meV per atom in nine of ten, but about one magnetic run in fifty ended in another state."}, "notes": ["A learned potential took the relaxation's first steps, and DFT finished it. No distortion of lower symmetry was looked for, except any that an order of spins or orbitals brings, so the crystal may be unstable against one.", "The values with spin–orbit coupling rest on a further run, with no atom moved and the spins started along c. All the others leave it out. In our tests on six compounds, our DFT code and VASP differed by 0.01 eV per atom on average in the coupling's effect on the formation energy.", "The hull is built from a list of measured and predicted phases of these elements, in the same method. Most of those were relaxed by a learned potential and then loosely by DFT, which in a few left the potential's cell as it was.", "In our tests the cohesive energies of 22 transition metals missed by 0.4 eV per atom on average, and a compound carries its elements' errors in proportion.", "The states at the Fermi level are averaged over about 0.1 eV.", "Our list of phases has no other structure of this formula, so none was compared.", "r²SCAN can give a metal moments that are too large, or that the real one lacks, and can choose the wrong order."], "values": {"formation_energy_eV_per_atom": -0.163, "energy_above_hull_meV_per_atom": 45, "cohesive_energy_eV_per_atom": 2.91, "band_gap_eV": 0.0, "states_at_fermi_level_per_eV_per_atom": 0.35, "unenhanced_sommerfeld_coefficient_mJ_per_K2_per_mol_of_atoms": 0.83, "density_g_per_cm3": 11.07, "volume_Å3_per_atom": 15.95, "magnetic_order": "ferromagnetic", "kind_of_order_is_decided_in_this_method": true, "net_moment_μB_per_formula_unit": 4.27, "formation_energy_with_spin_orbit_eV_per_atom": -0.174, "band_gap_with_spin_orbit_eV": 0.0, "states_at_fermi_level_with_spin_orbit_per_eV_per_atom": 0.35, "dimensions_of_bonding": 3, "is_polar": false, "nearest_neighbours_Å": {"Ag–Zn": 2.75, "Mn–Ag": 2.75, "Mn–Au": 2.75}, "neighbours": {"Mn": "4 Ag at 2.75 Å, 4 Au at 2.75 Å and 6 Zn at 3.17 Å", "Ag": "4 Mn at 2.75 Å, 4 Zn at 2.75 Å and 6 Au at 3.17 Å", "Au": "4 Mn at 2.75 Å, 4 Zn at 2.75 Å and 6 Ag at 3.17 Å", "Zn": "4 Ag at 2.75 Å, 4 Au at 2.75 Å and 6 Mn at 3.17 Å"}, "lowest_mixture_of_other_formulas": [{"formula": "AgAuZn2", "space_group": "Fm-3m", "share_of_atoms": 0.5, "formation_energy_eV_per_atom": -0.158, "structure_is_from": "the Materials Project"}, {"formula": "Mn2Au", "space_group": "I4/mmm", "share_of_atoms": 0.375, "formation_energy_eV_per_atom": -0.344, "structure_is_from": "the Materials Project"}, {"formula": "Ag", "share_of_atoms": 0.125}], "energy_above_that_mixture_meV_per_atom": 45}, "structure": {"cell": {"a": 6.343}, "sites": [["Mn", "4a", 0, 0, 0], ["Ag", "4c", 0.25, 0.25, 0.25], ["Au", "4d", 0.75, 0.75, 0.75], ["Zn", "4b", 0.5, 0.5, 0.5]], "relaxed_in": "r²SCAN", "before_relaxation": {"source": "a calculated one from the Alexandria database", "space_group": "F-43m", "cell": {"a": 6.389}, "sites": [["Mn", "4a", 0, 0, 0], ["Ag", "4c", 0.25, 0.25, 0.25], ["Au", "4d", 0.75, 0.75, 0.75], ["Zn", "4b", 0.5, 0.5, 0.5]]}}, "notes_on_the_results": {"notes": ["The formation energy is relative to antiferromagnetic δ-Mn (lower in r²SCAN than its usual form), fcc Ag, fcc Au and hcp Zn."]}, "run_times": {"relaxation_and_ground_state": ["The learned potential PET-OMat, first guess at the structure, which DFT may not use (4 atoms): 9 s on 4 vCPUs (AMD EPYC).", "Our DFT code, r²SCAN single point, 6 runs (spin-polarised): from 9 s (4 atoms, 864 k-points, light settings) to 48 s (8 atoms, 432 k-points, light settings) on 4 vCPUs (Intel Xeon), summing to 2.2 min.", "Our DFT code, r²SCAN single point, 4 runs (spin-polarised): from 13 s (8 atoms, 864 k-points) to 49 s (16 atoms, 1,024 k-points) on 16 vCPUs (Intel Xeon), summing to 1.9 min.", "Our DFT code, r²SCAN relaxation (4 atoms, 9×9×9 k-mesh, spin-polarised, 4 steps): 19 s on 4 vCPUs (Intel Xeon).", "Our DFT code, r²SCAN relaxation, 4 runs (spin-polarised): from 8 s (4 atoms, 15×15×15 k-mesh, 4 steps) to 2.6 min (16 atoms, 1,024 k-points, 4 steps) on 16 vCPUs (Intel Xeon), summing to 3.3 min.", "Our DFT code, r²SCAN single point with band energies (4 atoms, 16×16×16 k-mesh, bands at 132 k-points, spin-polarised): 53 s on 4 vCPUs (Intel Xeon).", "Our DFT code, r²SCAN single point with density of states (4 atoms, 13×13×13 k-mesh, spin-polarised): 32 s on 4 vCPUs (Intel Xeon).", "Our DFT code, r²SCAN+SOC single point with density of states (4 atoms, 13×13×13 k-mesh): 45 s on 16 vCPUs (Intel Xeon).", "Together these used 1.9 vCPU-hours."]}}